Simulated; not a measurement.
{"formula": "Gd5In3", "space_group": "I4/mcm", "property": "electric field gradients and quadrupole couplings", "method": {"name": "r²SCAN", "program": "dft", "known_error": "In our tests on 74 crystals, none a known magnet or with a U, 83 quadrupole couplings lay typically 10% from the measured ones, but small ones can be far off, and in four salts with nearly degenerate d orbitals Fe's Mössbauer splittings were mostly 1.6 to 3 times too large."}, "notes": ["The gradients are for atoms at rest. Vzz is the tensor's principal value of largest size. A coupling is the size of eQVzz/h, for the isotope's tabulated quadrupole moment Q (Stone, IAEA, INDC(NDS)-0833, 2021). A site's number counts its element's sites in the structure's order.", "Spin–orbit coupling is left out, which can move the gradients at and beside Gd and In. In our tests it moved some heavy elements' by next to nothing, and Bi's in Bi₂Se₃ by over half.", "The gradient at Gd1 and Gd2 is less sure than the known error says: in our tests on three metals, Gd's was 0.4 to 1.6 times the measured one.", "The remaining notes are on the crystal's structure and ground state.", "r²SCAN can choose the wrong magnetic order in a metal."], "caution": "Some of these results are doubtful; see the notes after them.", "values": {"sites": {"Gd1": {"Vzz_1e21_V_per_m2": 24.3, "asymmetry": 0.0, "isotope": "155Gd", "quadrupole_coupling_size_MHz": 747, "highest_NQR_line_MHz": 373}, "Gd2": {"Vzz_1e21_V_per_m2": -4.79, "asymmetry": 0.54, "isotope": "155Gd", "quadrupole_coupling_size_MHz": 147, "highest_NQR_line_MHz": 77.2}, "In1": {"Vzz_1e21_V_per_m2": 15.4, "asymmetry": 0.03, "Vzz_axis": "along c (towards a neighbouring In)", "isotope": "115In", "quadrupole_coupling_size_MHz": 288, "highest_NQR_line_MHz": 47.9}, "In2": {"Vzz_1e21_V_per_m2": 5.11, "asymmetry": 0.05, "Vzz_axis": "along c", "isotope": "115In", "quadrupole_coupling_size_MHz": 95.4, "highest_NQR_line_MHz": 15.9}}}, "structure": {"cell": {"a": 12.37, "c": 6.105}, "sites": [["Gd", "4b", 0, 0.5, 0.25], ["Gd", "16k", 0.0822, 0.219, 0], ["In", "4a", 0, 0, 0.25], ["In", "8h", 0.1617, 0.6617, 0]], "relaxed_in": "r²SCAN", "starting_structure": "a calculated one from the Open Quantum Materials Database"}, "ground_state": {"method": "r²SCAN", "program": "dft", "energy_above_hull_meV_per_atom": 9, "magnetic_order": "antiferromagnetic"}, "notes_on_the_results": {"notes": ["By Löwdin's projections, In1's p orbital along the axis of Vzz holds 0.66 electrons, and the two across it 0.93 each on average; In2's p orbital along the axis of Vzz holds 0.87 electrons, and the two across it 0.90 each on average. These counts move charge from anions to cations, so they compare only between sites with like neighbours, and to about 0.03 electron. In our tests such counts followed large changes of a gradient, but not always those of about 10%.", "At Gd1 and Gd2, a coarser mesh of k-points may change the gradient by up to a quarter, or by 0.04 × 10²¹ V/m² where it is small.", "The gradients are those of the magnetic state, whose order, uneven filling of the orbitals or slight distortion can give a site a gradient or an asymmetry that the structure's symmetry forbids. Where it makes a site's atoms differ, the largest is given. Vzz runs from +4.03 to +5.11 at In2. An NQR line leaves out the hyperfine field of that order, which would split it.", "The remaining notes are on the crystal's structure and ground state.", "In its magnetic order, a distortion strains the crystal by up to 0.2% and shifts atoms by up to 0.01 Å, which is averaged out in the structure that is given."]}, "run_times": {"this_property": ["r²SCAN single point with electric field gradients, 2 runs (32 atoms, spin-polarised): 4.9 min (108 k-points) and 5.0 min (80 k-points) on 16 vCPUs (AMD EPYC).", "r²SCAN single point (32 atoms, 96 k-points, spin-polarised): 6.7 min on 16 vCPUs (AMD EPYC).", "Together these used 4.4 vCPU-hours."]}}